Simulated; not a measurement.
{"formula": "Zn0.743Pb0.257Te", "space_group": "F-43m", "property": "random alloy", "of": {"alloy": "Zn1-xPbxTe", "x": 0.257}, "method": {"name": "r²SCAN+rVV10 on a special quasirandom cell of 70 atoms, at 0 K and without the entropy of mixing; the gap is HSE06's without spin–orbit coupling, self-consistent on one k-point, plus what a dense mesh adds in the end members, and with degenerate band edges averaged", "program": "The DFT code, and icet 4.0 for the arrangement", "known_error": "In our tests on 14 alloys of tetrahedral semiconductors, the gap (with spin–orbit coupling, where that was calculated) was on average 0.2 eV narrower than the measured one (mostly at low temperature); and six alloys' interaction parameters lay on average 0.03 eV from those fitted to phase diagrams, usually above."}, "notes": ["The distances are means over each shared site's 4 nearest atoms in the structure that is given, and leave out any bond that the cell has formed since.", "The formation energy is relative to fcc Pb, hcp Zn and trigonal Te.", "Coordinates of k are in the reciprocal axes of the conventional cell."], "caution": "Some of these results are doubtful; see the notes after them.", "structure": {"cell": {"a": 6.269}, "sites": [[{"Zn": 0.743, "Pb": 0.257}, "4a", 0, 0, 0], ["Te", "4c", 0.25, 0.25, 0.25]], "relaxed_in": "r²SCAN+rVV10", "starting_structure": "one between the relaxed ZnTe and PbTe, both begun in the structure of ZnTe, which is a measured one from the Crystallography Open Database"}, "values": {"band_gap_eV": 1.56, "band_gap_with_spin_orbit_eV": null, "gap_type": null, "bowing_at_this_x_eV": null, "end_members_gaps_in_this_structure_eV": {"ZnTe": 2.32, "PbTe": 0.92}, "mixing_energy_meV_per_atom": 20.9, "interaction_parameter_eV_per_shared_site": 0.219, "formation_energy_eV_per_atom": -0.42, "density_g_per_cm3": 6.24, "volume_Å3_per_atom": 30.54, "volume_above_vegards_law_percent": -5.0, "mean_lengths_of_the_given_structures_bonds_Å": {"Zn–Te": 2.66, "Pb–Te": 3.14}}, "ground_state": {"method": "r²SCAN+rVV10", "program": "dft", "energy_above_hull_meV_per_atom": 102}, "notes_on_the_results": {"notes": ["The cell didn't keep the structure that is given, since its atoms moved up to 1.6 Å from their sites and it was strained by 7%, so its values are those of a distorted form.", "The valence top has only 7% of its weight near k = (0.11, 0.11, 0.11) and the conduction bottom has only 20% of its weight at X, unlike an end member's, so the gap counts as neither direct nor indirect. It may be narrower in a larger cell.", "The gap with spin–orbit coupling has no value, since an end member's gap in r²SCAN+rVV10 is too narrow for the coupling's change to be told. Taken as it stands, the coupling's change of −0.26 eV would give 1.30 eV.", "The bowing has no value, since a band edge is unlike the end members'. Taken as they stand, the gaps would give 7.85 eV.", "That figure is of the gap from near k = (0.11, 0.11, 0.11) to X, which is 3.19 eV in ZnTe and 2.67 in PbTe.", "By a learned potential, PbTe would distort in this structure and gain 105 meV per atom. Its energy and volume leave that out, while the alloy's cell was free to distort, so the mixing energy may be too low, and the departure from Vegard's law may be the distortion's.", "Among measured and predicted phases the hull is of ZnTe (F-43m) and PbTe (Fm-3m), and lies 81 meV per atom below the end members in this structure, from which the mixing energy is taken.", "The structure is the supercell's average, in ZnTe's symmetry, and the atoms lie up to 1.56 Å from its sites. A learned potential took the relaxation's first steps, and DFT finished it."]}, "run_times": {"this_property": ["The learned potential PET-MAD, first guess at the structure, which DFT may not use, 2 runs (2 atoms): 12 to 14 s each on 4 vCPUs.", "r²SCAN+rVV10 single point, 4 runs (2 atoms): from 3 s (6×6×6 k-mesh, spin-polarised) to 7 s (280 k-points) on 4 vCPUs, summing to 16 s.", "r²SCAN+rVV10 relaxation (2 atoms, 6×6×6 k-mesh, 4 steps): 3 s on 4 vCPUs (AMD EPYC 9R45).", "r²SCAN+rVV10 single point with band energies, 3 runs (2 atoms): from 3 s (6×6×6 k-mesh, bands at 45 k-points) to 4 s (35 k-points, bands at 7 k-points) on 4 vCPUs, summing to 10 s.", "r²SCAN+rVV10+SOC single point with band energies, 3 runs (2 atoms): from 3 s (5×5×5 k-mesh, with a search for the band edges over many further k-points) to 6 s (35 k-points, bands at 7 k-points) on 4 vCPUs, summing to 13 s.", "r²SCAN+rVV10 single point, 3 runs (2 atoms): from 5 s (5×5×5 k-mesh, spin-polarised) to 22 s (280 k-points) on 4 vCPUs (Intel Xeon), summing to 33 s.", "r²SCAN+rVV10 relaxation, 4 runs (2 atoms): from 5 s (5×5×5 k-mesh, 2 steps) to 12 s (432 k-points, 3 steps) on 4 vCPUs (Intel Xeon), summing to 33 s.", "r²SCAN+rVV10 relaxation (70 atoms, 2×2×2 k-mesh, 9 steps): 6.7 min on 16 vCPUs (Intel Xeon).", "r²SCAN+rVV10 single point with band energies, 3 runs (2 atoms): from 5 s (6×6×6 k-mesh, bands at 13 k-points) to 12 s (6×6×6 k-mesh, bands at 69 k-points) on 4 vCPUs (Intel Xeon), summing to 28 s.", "r²SCAN+rVV10 single point with band energies (70 atoms, 1 k-point, bands at 11 k-points): 1.7 min on 16 vCPUs (Intel Xeon).", "The learned potential PET-MAD, relaxations of the shaken end members, with the choice of their supercell (70 atoms): 3.2 min on 4 vCPUs (AMD EPYC).", "HSE06 single point with band energies, 2 runs (2 atoms, bands at 7 k-points): 11 s (6×6×6 k-mesh) and 11 s (35 k-points) on 16 vCPUs (AMD EPYC).", "HSE06 single point with band energies, 2 runs (2 atoms, bands at 7 k-points): 14 s (35 k-points) and 18 s (6×6×6 k-mesh) on 16 vCPUs (Intel Xeon).", "icet and the learned potential PET-MAD, search for a special quasirandom structure, and its relaxation to start DFT from (70 atoms): 92 s on 4 vCPUs (AMD EPYC).", "r²SCAN+rVV10+SOC single point with band energies (2 atoms, 35 k-points, bands at 7 k-points): 21 s on 4 vCPUs (Intel Xeon).", "HSE06 single point with unfolded bands (70 atoms, 1 k-point, bands at 4 k-points): 19 min on 32 vCPUs (AMD EPYC).", "Together these used 13 vCPU-hours.", "Of these, the runs added for a random alloy's supercell (methods run: a learned potential, r²SCAN+rVV10, HSE06, r²SCAN+rVV10+SOC) used 13 vCPU-hours.", "A calculation may also rest on runs that weren't added for it.", "Its runs, timed or not, include those on its pure end members."]}}